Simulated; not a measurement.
{"formula": "MnMoS4", "space_group": "Cmm2", "property": "relaxed structure and formation energy", "method": {"name": "r²SCAN+rVV10", "program": "dft", "known_error": "On layered crystals in our tests, it missed measured formation enthalpies by 0.08 eV per atom and volumes by 1.9% on average. Its competing phases and elements may have used any of our builds. Put on one zero, their energies agreed within 0.13 meV per atom in nine of ten, but about one magnetic run in fifty ended in another state."}, "notes": ["The hull is built from a list of measured and predicted phases of these elements, in the same method. Most of those were relaxed by a learned potential and then loosely by DFT, which in a few left the potential's cell as it was.", "In our tests the cohesive energies of 22 transition metals missed by 0.4 eV per atom on average, and a compound carries its elements' errors in proportion.", "A label such as S1 counts that element's sites, in the structure's order.", "The formation energy is relative to antiferromagnetic δ-Mn (lower in r²SCAN+rVV10 than its usual form), bcc Mo and orthorhombic S₈.", "Our list of phases has no other structure of this formula, so none was compared.", "Its gap is called direct or indirect in the zone of the magnetic cell, which is twice as large as the crystal's primitive cell and folds its bands.", "r²SCAN+rVV10 can choose the wrong magnetic order, or give one to a crystal that really has none."], "caution": "Some of these results are doubtful; see the notes after them.", "values": {"formation_energy_eV_per_atom": -0.707, "energy_above_hull_meV_per_atom": 188, "cohesive_energy_eV_per_atom": 4.34, "band_gap_eV": 0.12, "gap_is_direct": false, "least_direct_gap_eV": 0.39, "density_g_per_cm3": 4.36, "volume_Å3_per_atom": 17.74, "magnetic_order": "antiferromagnetic", "kind_of_order_is_decided_in_this_method": true, "net_moment_μB_per_formula_unit": 0.0, "dimensions_of_bonding": 2, "is_polar": true, "nearest_neighbours_Å": {"Mn–S": 2.31, "Mo–S": 2.36}, "neighbours": {"Mn": "6 S (2 at 2.31 and 4 at 2.33 Å) and 4 Mo (2 at 3.11 and 2 at 3.17 Å) [MnS₆ trigonal prism]", "Mo": "6 S (2 at 2.36 and 4 at 2.41 Å), 4 Mn (2 at 3.11 and 2 at 3.17 Å) and 2 Mo at 3.23 Å [MoS₆ trigonal prism]", "S1": "1 Mn at 2.31 Å and 2 Mo at 2.41 Å", "S2": "2 Mn at 2.33 Å and 1 Mo at 2.36 Å"}, "shortest_distances_of_other_pairs_Å": {"Mn–Mn": 3.23}, "lowest_mixture_of_other_formulas": [{"formula": "MnS2", "space_group": "P-3m1", "share_of_atoms": 0.5, "formation_energy_eV_per_atom": -0.8, "structure_is_by_analogy": true}, {"formula": "MoS2", "space_group": "P6_3/mmc", "share_of_atoms": 0.5, "formation_energy_eV_per_atom": -0.991, "structure_is_from": "the Materials Project"}], "energy_above_that_mixture_meV_per_atom": 188}, "structure": {"cell": {"a": 3.231, "b": 12.236, "c": 5.384}, "sites": [["Mn", "2a", 0, 0, 0], ["Mo", "2b", 0, 0.5, 0.4942], ["S", "4e", 0, 0.1227, 0.6728], ["S", "4e", 0, 0.3798, 0.1503]], "relaxed_in": "r²SCAN+rVV10", "before_relaxation": {"source": "a calculated one from the Open Quantum Materials Database", "space_group": "Cmm2", "cell": {"a": 3.203, "b": 13.288, "c": 5.337}, "sites": [["Mn", "2a", 0, 0, 0], ["Mo", "2b", 0, 0.5, 0.4975], ["S", "4e", 0, 0.1146, 0.6741], ["S", "4e", 0, 0.3896, 0.1486]]}}, "notes_on_the_results": {"notes": ["DFT reaches this structure both by itself and after a learned potential has taken the relaxation's first steps. No distortion of lower symmetry was looked for, except any that an order of spins or orbitals brings, so the crystal may be unstable against one.", "In a separate calculation of its elastic constants at 0 K, a strain lowered the structure's energy, so it came out mechanically unstable. These values are for it undistorted.", "Through its 6 S, Mn shares edges with 2 Mn and 4 Mo. Through its 6 S, Mo shares edges with 4 Mn and 2 Mo.", "The strongest bonds, judged by their lengths, form layers, and the shortest contact between those is S–S at 3.51 Å.", "Calculated moments can open a gap as narrow as this crystal's in one that is really a metal, as r²SCAN's do in TaSe₂, though a real gap may also be wider."]}, "run_times": {"relaxation_and_ground_state": ["The learned potential PET-OMat, first guess at the structure, which DFT may not use (6 atoms): 8 s on 4 vCPUs (Intel Xeon).", "r²SCAN+rVV10 single point, 8 runs (6 atoms, spin-polarised): from 31 s (120 k-points) to 1.7 min (360 k-points, light settings) on 4 vCPUs, summing to 7.0 min.", "r²SCAN+rVV10 relaxation, 10 runs (spin-polarised): from 8 s (6 atoms, 160 k-points, 2 steps) to 51 s (12 atoms, 192 k-points, 9 steps) on 16 vCPUs (AMD EPYC), summing to 3.0 min.", "r²SCAN+rVV10 single point, 4 runs (6 atoms, light settings): from 9 s (360 k-points) to 15 s (384 k-points, spin-polarised) on 4 vCPUs (AMD EPYC), summing to 52 s.", "r²SCAN+rVV10 single point, 14 runs (spin-polarised, light settings): from 8 s (12 atoms, 160 k-points) to 44 s (24 atoms, 100 k-points) on 16 vCPUs, summing to 3.6 min.", "r²SCAN+rVV10 single point with band energies, 2 runs (12 atoms, 400 k-points, spin-polarised): 16 s (bands at 29 k-points) and 21 s (bands at 135 k-points) on 16 vCPUs (AMD EPYC).", "Together these used 2.5 vCPU-hours."]}}